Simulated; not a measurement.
{"formula": "CrAl", "space_group": "P4/nmm", "property": "Bader charges", "method": {"name": "r²SCAN, with Bader's analysis of the density", "program": "our DFT code", "known_error": "In our tests on over 100 crystals, our DFT code's and VASP's mean charges of an element differed by 0.01 e in the median, and by about 0.3 e at most, in perchlorates, where our DFT code's match a calculation with all the electrons."}, "notes": ["A Bader charge is not an oxidation state: in a salt it's usually smaller, and in an alloy it also counts how the atoms share the space.", "Our own script averages the atoms' charges, and gives any maximum of the density on a bond between two like atoms of a non-metal or metalloid to those atoms.", "Electrons between the atoms, as in an electride, count as an atom's unless the density has a maximum there.", "The remaining notes are on the crystal's structure and ground state.", "r²SCAN puts the magnetic metals Cr, Fe and Co too low in energy beside many of their compounds, so one that has been made can seem unstable, most of all where that element is among its competing phases.", "r²SCAN can give a metal moments that are too large, or that the real one lacks, and can choose the wrong order."], "structure": {"origin_choice": 2, "cell": {"a": 3.034, "c": 5.914}, "sites": [["Cr", "2c", 0.25, 0.25, 0.1121], ["Al", "2c", 0.25, 0.25, 0.6392]], "relaxed_in": "r²SCAN", "starting_structure": "a calculated one from the Alexandria database"}, "values": {"mean_charges_e": {"Cr": -0.32, "Al": 0.32}, "mean_basin_volumes_Å3": {"Cr": 14.3, "Al": 12.9}}, "ground_state": {"method": "r²SCAN", "program": "our DFT code", "energy_above_hull_meV_per_atom": 138, "magnetic_order": "antiferromagnetic"}, "notes_on_the_results": {"notes": ["The remaining notes are on the crystal's structure and ground state.", "The crystal lies 138 meV per atom above another structure of this formula, one built by analogy with a form of MnAl, in space group Pm-3m."]}, "run_times": {"this_property": ["Our DFT code, r²SCAN single point with Bader charges (4 atoms, 3,872 k-points, spin-polarised): 80 s on 4 vCPUs (AMD EPYC)."]}}